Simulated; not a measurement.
{"formula": "Al2SiTe", "space_group": "I-42d", "property": "Seebeck coefficient against doping and temperature", "of": {"carriers": "electrons"}, "method": {"name": "Boltzmann equation at a constant relaxation time, on HSE06's bands with spin–orbit coupling, as our own script fitted them to its levels and r²SCAN's", "program": "The DFT code and BoltzTraP2 26.3.1", "known_error": "In our only tests with gaps over 1 eV in r²SCAN, on three oxides and TiCoSb, whose gaps reach 2.2 eV, it fell short of all 14 measured coefficients, typically by a third."}, "notes": ["BoltzTraP2 interpolated the bands from 214 k-points that symmetry leaves distinct, and misses further points near the edges by about 1 meV.", "Each mass is that of one parabolic band with as many electrons and the same conductivity or Seebeck coefficient.", "The values without an axis are for grains of all orientations side by side.", "While one sign of carrier conducts, the coefficient depends on how the relaxation time changes with energy, and not on its length. The second set of values has scattering in proportion to the density of states, which in doped crystals missed measurements by more, nearly always falling short, and sometimes had the wrong sign.", "Doping only moves the Fermi level in the static crystal's bands, which is crude at 10²¹ per cm³. Phonon drag and polarons are left out, and whether the crystal can be so doped or so heated isn't calculated.", "The remaining notes are on the crystal's structure and ground state.", "The gap in r²SCAN+rVV10 is typically 20 to 30% too narrow, by our tests.", "With spin–orbit coupling a gap in r²SCAN+rVV10 is usually too narrow, so it needn't be nearer the real one than the gap without."], "caution": "Some of these results are doubtful; see the notes after them.", "values": {"net_doping_per_cm3": [1e+18, 1e+19, 1e+20, 1e+21], "seebeck_coefficient_microvolt_per_K": {"300 K": [-483, -288, -119, -33], "600 K": [-579, -382, -195, -66], "900 K": [-637, -440, -248, -99]}, "seebeck_coefficient_with_scattering_by_density_of_states_microvolt_per_K": {"300 K": [-426, -233, -75, -18], "600 K": [-519, -323, -142, -36], "900 K": [-576, -379, -190, -55]}, "seebeck_coefficient_by_axis_microvolt_per_K": {"a": {"300 K": [-482, -288, -120, -34], "600 K": [-581, -384, -198, -67], "900 K": [-640, -442, -250, -100]}, "c": {"300 K": [-485, -289, -113, -32], "600 K": [-572, -375, -187, -64], "900 K": [-629, -432, -240, -98]}}, "conductivity_over_relaxation_time_1e18_per_ohm_m_s": {"300 K": [0.071, 0.7, 6.7, 51], "600 K": [0.065, 0.64, 6.2, 50], "900 K": [0.06, 0.6, 5.8, 50]}, "conductivity_over_relaxation_time_by_axis_1e18_per_ohm_m_s": {"a": {"300 K": [0.083, 0.83, 7.8, 62], "600 K": [0.076, 0.76, 7.4, 62], "900 K": [0.071, 0.71, 7.0, 61]}, "c": {"300 K": [0.045, 0.45, 4.3, 28], "600 K": [0.04, 0.4, 3.8, 28], "900 K": [0.036, 0.36, 3.5, 28]}}, "undoped_seebeck_coefficient_microvolt_per_K": {"900 K": -107}, "undoped_seebeck_coefficient_with_scattering_by_density_of_states_microvolt_per_K": {"900 K": -91}, "undoped_seebeck_coefficient_by_axis_microvolt_per_K": {"a": {"900 K": -167}, "c": {"900 K": 83}}, "undoped_conductivity_over_relaxation_time_1e18_per_ohm_m_s": {"900 K": 0.001}, "undoped_conductivity_over_relaxation_time_by_axis_1e18_per_ohm_m_s": {"a": {"900 K": 0.0012}, "c": {"900 K": 0.00075}}, "undoped_carriers_of_each_sign_per_cm3": {"900 K": 9800000000000000.0}, "fermi_level_above_the_conduction_band_bottom_eV": {"300 K": [-0.08, -0.02, 0.07, 0.32], "600 K": [-0.22, -0.1, 0.04, 0.31], "900 K": [-0.38, -0.2, -0.01, 0.3]}, "conductivity_mass_in_electron_masses": {"300 K": [0.4, 0.4, 0.42, 0.56], "600 K": [0.44, 0.44, 0.46, 0.56], "900 K": [0.47, 0.47, 0.49, 0.56]}, "seebeck_mass_in_electron_masses": {"300 K": [0.92, 0.92, 0.96, 1.1], "600 K": [0.97, 0.97, 0.99, 1.1], "900 K": [1.0, 1.0, 1.0, 1.2]}, "highest_power_factor_over_relaxation_time_1e10_W_per_m_K2_s": {"300 K": 9.4, "600 K": 26, "900 K": 49}, "doping_at_that_power_factor_per_cm3": {"300 K": 8e+19, "600 K": 2e+20, "900 K": 1e+21}, "seebeck_coefficient_at_that_power_factor_microvolt_per_K": {"300 K": -130, "600 K": -137, "900 K": -99}, "with_a_coefficient_of_at_least_100_microvolt_per_K": {"highest_power_factor_over_relaxation_time_1e10_W_per_m_K2_s": {"900 K": 49}, "doping_at_that_power_factor_per_cm3": {"900 K": 1e+21}, "seebeck_coefficient_at_that_power_factor_microvolt_per_K": {"900 K": -101}}, "gap_of_these_bands_eV": 1.45}, "structure": {"cell": {"a": 5.941, "c": 11.883}, "sites": [["Al", "8d", 0.2047, 0.25, 0.125], ["Si", "4a", 0, 0, 0], ["Te", "4b", 0, 0, 0.5]], "relaxed_in": "r²SCAN+rVV10", "starting_structure": "a calculated one from the Alexandria database"}, "ground_state": {"method": "r²SCAN+rVV10", "program": "dft", "energy_above_hull_meV_per_atom": 41, "magnetic_order": "none"}, "notes_on_the_results": {"notes": ["The bands are r²SCAN's, corrected by a fit to HSE06's own levels at 56 k-points. Near the edges the fit misses a point that is left out of it by about 2 meV, on average.", "The bands have a gap of 1.45 eV, against a gap of 1.16 eV in r²SCAN with spin–orbit coupling.", "Within 0.3 eV of their bottom, the conduction bands have minima at the zone-boundary point k = (0, 0, 1) (one valley, shared by 2 bands) and at Γ (one valley). Here k is in the reciprocal axes of the conventional cell. Valleys with a barrier of under 15 meV between them count as one.", "The undoped values hang on the gap, and the coefficient above all on the assumption that electrons and holes have the same relaxation time. At 900 K they hold only for a perfect crystal, since a real one's defects can outnumber so few carriers. At 300 and 600 K the gap is too wide for the sums to give them.", "The highest power factor is sought among the dopings of 10¹⁷ to 10²¹ per cm³ that give the coefficient the carriers' own sign, and leave the Fermi level within 0.5 eV of the gap. At 900 K it is still rising at one of those limits. At 900 K its coefficient is under 100 μV/K in size, so the carriers' own conduction of heat would leave a poor thermoelectric."]}, "run_times": {"this_property": ["r²SCAN single point, 2 runs (8 atoms): 4 s (75 k-points) and 9 s (200 k-points) on 4 vCPUs.", "r²SCAN single point with band energies, 3 runs (8 atoms, 75 k-points): from 5 s (bands at 6 k-points) to 8 s (bands at 22 k-points) on 4 vCPUs, summing to 20 s.", "r²SCAN+SOC single point with band energies, 3 runs (8 atoms, 75 k-points): from 7 s (bands at 27 k-points) to 29 s (bands at 100 k-points) on 16 vCPUs (AMD EPYC), summing to 62 s.", "r²SCAN+SOC single point with band energies, 2 runs (8 atoms, 75 k-points): 12 s (bands at 3 k-points) and 18 s (bands at 8 k-points) on 4 vCPUs (AMD EPYC).", "Gaussian-process model of a hybrid's correction to the bands, 3 runs: 1 to 2 s each on 4 vCPUs (AMD EPYC), summing to 5 s.", "HSE06+SOC single point with band energies, 2 runs (8 atoms, 32 k-points, light settings): 2.0 min (bands at 20 k-points) and 2.3 min (bands at 28 k-points) on 16 vCPUs (AMD EPYC).", "BoltzTraP2, band interpolation and Boltzmann transport (8 atoms, 20 bands, 214 irreducible k-points): 13 s on 4 vCPUs (AMD EPYC).", "BoltzTraP2, band interpolation and search for valleys (8 atoms, 20 bands, 214 irreducible k-points): 10 s on 4 vCPUs (AMD EPYC).", "Together these used 92 vCPU-minutes."]}}